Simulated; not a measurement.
{"formula": "BaSn5Te6", "space_group": "C2/m", "property": "relaxed structure and formation energy", "method": {"name": "r²SCAN+rVV10", "program": "our DFT code", "known_error": "On compounds with a large volume per atom in our tests, it missed measured formation enthalpies by 0.06 eV per atom and volumes by 1.7% on average. Its competing phases and elements may have used any of our builds. Put on one zero, their energies agreed within 0.13 meV per atom in nine of ten, but about one magnetic run in fifty ended in another state."}, "notes": ["A learned potential took the relaxation's first steps, and DFT finished it. No distortion of lower symmetry was looked for, except any that an order of spins or orbitals brings, so the crystal may be unstable against one.", "The values with spin–orbit coupling rest on a further run, with no atom moved. All the others leave it out. In our tests on six compounds, our DFT code and VASP differed by 0.01 eV per atom on average in the coupling's effect on the formation energy.", "The hull is built from a list of measured and predicted phases of these elements, in the same method. Most of those were relaxed by a learned potential and then loosely by DFT, which in a few left the potential's cell as it was.", "A label such as Sn1 counts that element's sites, in the structure's order.", "The formation energy is relative to bcc Ba, grey Sn and trigonal Te.", "Our list of phases has no other structure of this formula, so none was compared.", "Without spin–orbit coupling, a narrow gap in r²SCAN+rVV10 of a compound of Sb, Te, Hg or Tl can be too wide as well as too narrow.", "With spin–orbit coupling a gap in r²SCAN+rVV10 is usually too narrow, so it needn't be nearer the real one than the gap without."], "caution": "Some of these results are doubtful; see the notes after them.", "values": {"formation_energy_eV_per_atom": -0.547, "energy_above_hull_meV_per_atom": 41, "cohesive_energy_eV_per_atom": 3.43, "band_gap_eV": 0.58, "gap_is_direct": true, "least_direct_gap_eV": 0.58, "density_g_per_cm3": 6.13, "volume_Å3_per_atom": 33.8, "magnetic_order": "none", "formation_energy_with_spin_orbit_eV_per_atom": -0.534, "band_gap_with_spin_orbit_eV": 0.45, "least_direct_gap_with_spin_orbit_eV": 0.45, "dimensions_of_bonding": 3, "is_polar": false, "nearest_neighbours_Å": {"Sn–Te": 3.1, "Ba–Te": 3.37}, "neighbours": {"Ba": "6 Te (2 at 3.37 and 4 at 3.38 Å) [BaTe₆ octahedron]", "Sn1": "6 Te (2 at 3.11 and 4 at 3.24 Å) [SnTe₆ octahedron, angles 85 to 95°]", "Sn2": "6 Te (2 at 3.17, 2 at 3.23 and 2 at 3.25 Å) [SnTe₆ octahedron, angles 88 to 95°]", "Sn3": "6 Te (2 at 3.10, 2 at 3.25 and 2 at 3.26 Å) [SnTe₆ octahedron, angles 87 to 96°]", "Te1": "5 Sn (1 at 3.11, 2 at 3.17 and 2 at 3.26 Å) and 1 Ba at 3.37 Å", "Te2": "5 Sn at 3.10 to 3.25 Å and 1 Ba at 3.38 Å"}, "lowest_mixture_of_other_formulas": [{"formula": "SnTe", "space_group": "Fm-3m", "share_of_atoms": 0.833, "formation_energy_eV_per_atom": -0.283, "structure_is_from": "the Materials Project"}, {"formula": "BaTe", "space_group": "Fm-3m", "share_of_atoms": 0.167, "formation_energy_eV_per_atom": -2.114, "structure_is_from": "the Materials Project"}], "energy_above_that_mixture_meV_per_atom": 41}, "structure": {"cell": {"a": 7.958, "b": 13.688, "c": 7.897, "beta": 109.41}, "sites": [["Ba", "2a", 0, 0, 0], ["Sn", "2d", 0, 0.5, 0.5], ["Sn", "4g", 0, 0.3349, 0], ["Sn", "4h", 0, 0.1647, 0.5], ["Te", "4i", 0.267, 0, 0.747], ["Te", "8j", 0.2378, 0.3254, 0.7396]], "relaxed_in": "r²SCAN+rVV10", "before_relaxation": {"source": "a calculated one from the Alexandria database", "space_group": "C2/m", "cell": {"a": 8.041, "b": 13.834, "c": 7.981, "beta": 109.43}, "sites": [["Ba", "2a", 0, 0, 0], ["Sn", "2d", 0, 0.5, 0.5], ["Sn", "4g", 0, 0.3346, 0], ["Sn", "4h", 0, 0.1641, 0.5], ["Te", "4i", 0.2665, 0, 0.7459], ["Te", "8j", 0.2379, 0.325, 0.74]]}}, "notes_on_the_results": {"notes": ["With a gap as narrow as this crystal's, r²SCAN+rVV10 can put the wrong valley lowest, as it does in Ge.", "Through its 6 Te, Ba shares edges with 12 Sn, and corners with 6 Sn. Through their 6 Te, Sn1 and Sn3 each share edges with 2 Ba and 10 Sn, and corners with 2 Ba and 4 Sn (Sn–Te–Sn 174 to 175°). Through its 6 Te, Sn2 shares edges with 3 Ba and 9 Sn, and corners with 6 Sn (Sn–Te–Sn 174 to 175°).", "The relaxed crystal is itself among the listed phases, one from Alexandria.", "No moments survive from a start with parallel spins.", "The band gap is direct, at the zone-boundary point k = (0, 1, 0). Here k is in the reciprocal axes of the conventional cell."]}, "run_times": {"relaxation_and_ground_state": ["The learned potential PET-MAD, first guess at the structure, which DFT may not use (12 atoms): 15 s on 4 vCPUs (AMD EPYC).", "Our DFT code, r²SCAN+rVV10 single point, 2 runs (12 atoms): 13 s (36 k-points) and 23 s (3×3×3 k-mesh, spin-polarised) on 4 vCPUs (AMD EPYC).", "Our DFT code, r²SCAN+rVV10 relaxation, 2 runs (12 atoms): 14 s (96 k-points, 3 steps) and 22 s (60 k-points, 8 steps) on 16 vCPUs (AMD EPYC).", "Our DFT code, r²SCAN+rVV10 single point with band energies, 2 runs (12 atoms, 4×4×4 k-mesh): 15 s (bands at 67 k-points) and 17 s (bands at 94 k-points) on 16 vCPUs (AMD EPYC).", "Our DFT code, r²SCAN+rVV10+SOC single point with band energies, 2 runs (12 atoms, 36 k-points): 24 s (bands at 11 k-points) and 27 s (with a search for the band edges over many further k-points) on 16 vCPUs (AMD EPYC).", "Together these used 35 vCPU-minutes."]}}